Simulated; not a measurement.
{"formula": "Sr6FeIr2O12", "space_group": "C2/m", "property": "phonon spectrum", "method": {"name": "harmonic phonons by finite displacements in r²SCAN+U", "program": "The DFT code for the forces and phonopy 4.13 for the interpolation, with our own scripts for the force constants and sums", "known_error": "In our tests on crystals that r²SCAN makes magnetic metals, the highest optical frequency at Γ, without any longitudinal shift, was typically 4% from the measured one and at worst 19% (12 crystals), but it gave a stable ferromagnet (hcp Co) a large imaginary mode in two programs."}, "notes": ["The force constants are from frozen waves at 6 distinct wavevectors, on a superlattice that is at least 11 Å across. The softest waves were calculated again with more k-points.", "The electrons are smeared by 0.15 eV, which weakens any anomaly that comes from the Fermi surface.", "The sums over the modes are given whether or not the crystal survives to each temperature, and leave out anharmonicity, thermal expansion, the electrons' part and the spins' part.", "The k-points can move a metal's low modes far: in our tests a denser mesh raised one by half in one metal, and made a large imaginary one real in another.", "An instability that the Fermi surface causes between the calculated wavevectors could be missed, as could a weak one to a uniform strain.", "The Debye temperature is that of a Debye spectrum with the same mean frequency, and can lie far from the usual one, which rests on the sound waves.", "The dispersion's lines are in the reciprocal axes of the conventional cell, and run from Γ up to the wave that doubles the primitive cell. A point with * is interpolated, which is least sure for the lowest branches, and can make a real mode imaginary.", "Wavevectors q are in the reciprocal axes of the conventional cell.", "The values leave out spin–orbit coupling.", "The remaining notes are on the crystal's structure and ground state.", "The magnetic orders were compared without spin–orbit coupling, which is strong on Ir, and can change which is lowest.", "r²SCAN+U can choose the wrong magnetic order, or give one to a crystal that really has none."], "caution": "Some of these results are doubtful; see the notes after them.", "structure": {"cell": {"a": 16.605, "b": 5.529, "c": 6.891, "beta": 113.67}, "sites": [["Sr", "4i", 0.1141, 0, 0.7074], ["Sr", "4i", 0.2112, 0, 0.2919], ["Sr", "4i", 0.452, 0, 0.7115], ["Fe", "2a", 0, 0, 0], ["Ir", "4i", 0.3326, 0, 1], ["O", "4e", 0.25, 0.25, 0], ["O", "4i", 0.0538, 0, 0.3226], ["O", "4i", 0.2807, 0, 0.6768], ["O", "4i", 0.3884, 0, 0.3221], ["O", "8j", 0.0846, 0.2533, 0.0006]], "relaxed_in": "r²SCAN+U (U = 2.5 eV on Fe)", "starting_structure": "a guess, made by putting other elements into another crystal's structure, and relaxing or resizing it with learned potentials"}, "values": {"has_imaginary_modes": false, "highest_frequency_cm-1": 785, "optical_frequencies_at_gamma_cm-1": [73, 98, 98, 103, 105, 109, 111, 113, 113, 117, 128, 128, 135, 142, 144, 148, 150, 156, 169, 170, 174, 176, 184, 203, 205, 213, 215, 231, 233, 238, 242, 247, 257, 263, 286, 288, 310, 319, 320, 326, 331, 334, 340, 343, 348, 364, 374, 403, 445, 446, 491, 511, 529, 583, 595, 647, 649, 689, 727, 773], "frequencies_at_zone_boundary_cm-1": {"q = (1, 0, 1/2)": [58, 60, 78, 82, 83, 84, 98, 103, 105, 106, 111, 111, 124, 125, 134, 135, 139, 142, 142, 156, 158, 162, 167, 170, 184, 186, 192, 193, 205, 213, 217, 235, 248, 253, 270, 281, 291, 291, 294, 314, 315, 318, 323, 326, 330, 337, 355, 359, 374, 390, 399, 421, 454, 494, 531, 547, 570, 571, 680, 682, 687, 734, 768], "q = (1, 0, 0)": [58, 59, 69, 69, 72, 75, 96, 100, 106, 107, 112, 114, 117, 119, 127, 131, 137, 138, 144, 151, 158, 166, 168, 171, 195, 198, 199, 202, 208, 223, 230, 234, 244, 249, 268, 276, 288, 293, 294, 310, 316, 317, 322, 329, 334, 343, 347, 350, 376, 379, 397, 442, 447, 497, 511, 547, 549, 578, 679, 681, 687, 735, 772], "q = (0, 0, 1/2)": [64, 65, 76, 90, 91, 94, 98, 99, 108, 111, 115, 116, 123, 127, 129, 131, 136, 140, 155, 158, 163, 166, 169, 171, 171, 181, 195, 197, 207, 213, 215, 227, 231, 241, 248, 262, 274, 288, 290, 311, 316, 324, 328, 329, 330, 336, 349, 352, 370, 387, 402, 436, 448, 508, 516, 561, 593, 595, 647, 651, 689, 727, 767], "q = (1/2, 1/2, 1/2)": [81, 83, 94, 95, 98, 101, 104, 105, 110, 116, 119, 120, 124, 133, 135, 138, 143, 147, 149, 161, 161, 170, 172, 179, 179, 184, 197, 202, 216, 239, 240, 243, 245, 247, 257, 273, 290, 294, 304, 312, 313, 316, 327, 330, 336, 366, 369, 371, 378, 379, 385, 424, 461, 502, 519, 538, 551, 623, 652, 676, 754, 755, 761], "q = (1/2, 1/2, 0)": [86, 86, 87, 88, 95, 96, 102, 107, 109, 114, 118, 120, 122, 126, 126, 136, 142, 148, 159, 160, 161, 170, 173, 181, 187, 201, 208, 213, 214, 237, 240, 241, 246, 248, 256, 272, 286, 288, 305, 307, 314, 322, 324, 330, 334, 340, 360, 365, 374, 379, 383, 447, 454, 507, 524, 536, 545, 623, 652, 676, 754, 756, 762]}, "dispersion_cm-1": {"(ζ, 0, 0)": {"ζ = 0": [0, 0, 0, 73, 98, 98, 103, 105, 109, 111, 113, 113, 117, 127, 128, 135, 142, 144, 148, 150, 156, 169, 170, 174, 176, 184, 203, 205, 213, 215, 231, 233, 238, 242, 247, 257, 263, 286, 288, 310, 319, 320, 326, 331, 333, 340, 343, 348, 364, 374, 403, 445, 446, 491, 511, 529, 583, 595, 647, 649, 689, 727, 773], "ζ = 1/2*": [34, 38, 62, 75, 83, 87, 96, 98, 105, 111, 113, 116, 116, 126, 127, 132, 134, 141, 146, 159, 162, 163, 165, 173, 186, 189, 200, 203, 211, 225, 232, 232, 244, 247, 252, 267, 275, 289, 293, 310, 315, 317, 322, 334, 336, 337, 347, 348, 370, 377, 401, 444, 446, 494, 510, 539, 568, 581, 664, 666, 689, 731, 773], "ζ = 1": [58, 59, 69, 69, 72, 75, 96, 100, 106, 107, 112, 114, 117, 119, 127, 131, 137, 138, 144, 151, 158, 166, 168, 171, 195, 198, 199, 202, 208, 223, 230, 234, 244, 249, 268, 276, 288, 293, 294, 310, 316, 317, 322, 329, 334, 343, 347, 350, 376, 379, 397, 442, 447, 497, 511, 547, 549, 578, 679, 681, 687, 735, 772]}, "(0, ζ, 0)": {"ζ = 0": [0, 0, 0, 73, 98, 98, 103, 105, 109, 111, 113, 113, 117, 127, 128, 135, 142, 144, 148, 150, 156, 169, 170, 174, 176, 184, 203, 205, 213, 215, 231, 233, 238, 242, 247, 257, 263, 286, 288, 310, 319, 320, 326, 331, 333, 340, 343, 348, 364, 374, 403, 445, 446, 491, 511, 529, 583, 595, 647, 649, 689, 727, 773], "ζ = 1/2*": [81, 83, 90, 91, 96, 97, 101, 106, 110, 113, 115, 118, 120, 128, 129, 140, 143, 152, 152, 158, 159, 170, 172, 179, 188, 204, 208, 214, 217, 235, 238, 241, 245, 254, 255, 275, 282, 287, 304, 307, 319, 320, 323, 327, 337, 339, 363, 366, 371, 379, 383, 447, 454, 506, 524, 538, 545, 622, 662, 667, 755, 755, 763], "ζ = 1": [58, 59, 69, 69, 72, 75, 96, 100, 106, 107, 112, 114, 117, 119, 127, 131, 137, 138, 144, 151, 158, 166, 168, 171, 195, 198, 199, 202, 208, 223, 230, 234, 244, 249, 268, 276, 288, 293, 294, 310, 316, 317, 322, 329, 334, 343, 347, 350, 376, 379, 397, 442, 447, 497, 511, 547, 549, 578, 679, 681, 687, 735, 772]}, "(0, 0, ζ)": {"ζ = 0": [0, 0, 0, 73, 98, 98, 103, 105, 109, 111, 113, 113, 117, 127, 128, 135, 142, 144, 148, 150, 156, 169, 170, 174, 176, 184, 203, 205, 213, 215, 231, 233, 238, 242, 247, 257, 263, 286, 288, 310, 319, 320, 326, 331, 333, 340, 343, 348, 364, 374, 403, 445, 446, 491, 511, 529, 583, 595, 647, 649, 689, 727, 773], "ζ = 1/4*": [40, 41, 70, 79, 94, 98, 100, 102, 103, 110, 110, 115, 118, 124, 129, 132, 136, 144, 150, 155, 161, 168, 172, 172, 182, 190, 191, 204, 208, 212, 223, 230, 233, 242, 248, 261, 270, 287, 288, 310, 318, 323, 325, 332, 334, 337, 347, 349, 367, 379, 404, 435, 452, 502, 520, 532, 593, 595, 647, 650, 689, 727, 770], "ζ = 1/2": [64, 65, 76, 90, 91, 94, 98, 99, 108, 111, 115, 116, 123, 127, 129, 131, 136, 140, 155, 158, 163, 166, 169, 171, 171, 181, 195, 197, 207, 213, 215, 227, 231, 241, 248, 262, 274, 288, 290, 311, 316, 324, 328, 329, 330, 336, 349, 352, 370, 387, 402, 436, 448, 508, 516, 561, 593, 595, 647, 651, 689, 727, 767]}}, "density_of_states": {"bin_width_cm-1": 40, "percent_of_modes": [0, 3, 16, 13, 11, 7, 7, 8, 9, 6, 1, 2, 3, 3, 1, 1, 3, 1, 3, 1]}, "mean_frequency_cm-1": 283, "mean_frequency_by_element_cm-1": {"Sr": 134, "Fe": 249, "Ir": 203, "O": 373}, "debye_temperature_of_the_mean_frequency_K": 542, "widest_gap_cm-1": 30, "branch_groups": [{"branches": 51, "range_cm-1": [0, 404], "kinetic_energy_percent": {"O": 48, "Sr": 35, "Ir": 11}}, {"branches": 2, "range_cm-1": [421, 461], "kinetic_energy_percent": {"O": 96}}, {"branches": 10, "range_cm-1": [491, 785], "kinetic_energy_percent": {"O": 96}}], "zero_point_energy_meV_per_atom": 52.6, "vibrational_free_energy_meV_per_atom": {"50 K": 52, "100 K": 50, "200 K": 38, "298 K": 16, "600 K": -88, "1000 K": -282}, "vibrational_entropy_J_per_K_mol_atoms": {"50 K": 1.8, "100 K": 6.9, "200 K": 16.9, "298 K": 24.6, "600 K": 40.3, "1000 K": 52.7}, "isochoric_heat_capacity_J_per_K_mol_atoms": {"50 K": 4.3, "100 K": 10.8, "200 K": 17.8, "298 K": 20.8, "600 K": 23.7, "1000 K": 24.5}, "isochoric_specific_heat_at_298_K_J_per_g_K": 0.378, "mean_on_site_force_constant_N_per_m": {"Sr": 105, "Fe": 223, "Ir": 683, "O": 162}, "rms_displacement_along_one_axis_at_298_K_Å": {"Sr": 0.082, "Fe": 0.064, "Ir": 0.052, "O": 0.095}, "rms_displacement_along_one_axis_at_0_K_Å": {"Sr": 0.04, "Fe": 0.038, "Ir": 0.025, "O": 0.061}, "rms_displacement_by_axis_at_298_K_Å": {"Sr": {"a": 0.088, "b": 0.088, "c": 0.071}, "Fe": {"a": 0.06, "b": 0.061, "c": 0.07}, "Ir": {"a": 0.049, "b": 0.05, "c": 0.056}, "O": {"a": 0.097, "b": 0.097, "c": 0.092}}}, "ground_state": {"method": "r²SCAN+U", "program": "dft", "energy_above_hull_meV_per_atom": 0, "magnetic_order": "ferromagnetic", "kind_of_order_is_decided_in_this_method": false}, "notes_on_the_results": {"notes": ["The zone's boundary is listed only where a wave doubles the cell. The softest mode there has 42% of its kinetic energy on Sr, 39% on O and 19% on Ir. O moves furthest.", "It's calculated as a metal, without LO–TO splitting, so if the real crystal has a gap, the top of each band of modes may be too low.", "The forces are those of its calculated ferromagnetic order at 0 K.", "The remaining notes are on the crystal's structure and ground state.", "The magnetic order is undecided, since the lowest states are too close to rank with confidence.", "The crystal comes out as a metal with its U, which suits insulators: a U favours moments, and an order of charges or orbitals that would open a gap can be missed.", "Spin–orbit coupling takes the ground state's density of states at the Fermi level from 0.07 to 0.20 per eV per atom."]}, "run_times": {"this_property": ["r²SCAN+U single point, 194 runs (spin-polarised): from 48 s (21 atoms, 192 k-points) to 5.6 min (42 atoms, 192 k-points) on 16 vCPUs, summing to 8.4 h.", "phonopy, phonon spectrum and thermal properties from given force constants (21 atoms): 3 s on 4 vCPUs (AMD EPYC).", "phonopy, phonon density of states from given force constants (21 atoms): 3 s on 4 vCPUs (AMD EPYC).", "phonopy, phonon dispersion from given force constants (21 atoms): 2 s on 4 vCPUs (AMD EPYC).", "Together these used 134 vCPU-hours."]}}